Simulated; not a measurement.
{"formula": "La4RhIrSe2", "space_group": "P2/m", "property": "optical response and colour of a metal", "method": {"name": "r²SCAN+rVV10", "program": "dft", "known_error": "In our tests on 21 metals, its reflectance near 633 nm missed the measured one by 4 percentage points in the median, but by 19 to 28 in copper, TiN and AuAl₂, and in an earlier test by 38 in VN."}, "notes": ["The spectrum is that of independent particles, without local fields or spin–orbit coupling. The free electrons' damping isn't calculated, but taken as 0.1 eV. The transitions between bands are smeared by 0.1 eV, and their lifetimes, which would smooth peaks and dips, are left out.", "A reflectance is a flat surface's at normal incidence, and the colour is that of its mirror reflection in daylight. They and ε are means over polarisations. The film is free-standing and has that mean ε, and the sunlight is AM1.5G. The sphere is far smaller than the wavelength, and a value for a range is a mean over photon energy.", "r²SCAN+rVV10 misplaces the f levels of La, so the transitions from or to them are unreliable.", "The lowest plasmon is taken as the first energy at which ε₁ rises through zero with an ε₂ under 2, or under 5 if that zero is sharp. The strongest peak of energy loss can lie far higher. Over 8 eV ε₁ often grazes zero, so the plasmon can be many eV wide, and another zero could have counted. Its energy hasn't been tested against measurement."], "values": {"unscreened_plasma_energy_of_free_electrons_eV": 3.56, "least_unscreened_plasma_energy_over_polarisations_eV": 3.47, "polarisation_of_plasmon_and_onset": "none, as they are those of the mean ε", "lowest_plasmon_eV": 11.05, "interband_onset_eV": null, "reflectance_percent": {"450 nm": 42, "550 nm": 37, "633 nm": 34, "650 nm": 33}, "permittivity_at_633_nm": {"ε1": 10, "ε2": 7.6}, "interband_ε2": {"0.5 eV": 5.4, "0.75 eV": 6.6, "1 eV": 7.7, "1.25 eV": 3.7, "1.5 eV": 8.2, "2 eV": 8.1, "3 eV": 12, "5 eV": 9.2}, "colour_CIELAB": {"L*": 67, "a*": 3, "b*": -5, "C*": 6}, "sunlight_absorbed_by_an_opaque_piece_percent": 62, "daylight_through_a_10_nm_film_percent": 39, "width_of_hyperbolic_range_eV": 0.0, "absorption_of_a_small_sphere_in_water_um2_per_um3": {"400 to 700 nm": 10, "700 to 1350 nm": 7.9}, "mean_interband_ε2_from_800_to_2500_nm": 6.2}, "structure": {"cell": {"a": 7.217, "b": 4.164, "c": 7.676, "beta": 108.14}, "sites": [["La", "2m", 0.2588, 0, 0.7748], ["La", "2n", 0.2434, 0.5, 0.2253], ["Rh", "1a", 0, 0, 0], ["Ir", "1e", 0.5, 0.5, 0], ["Se", "1f", 0, 0.5, 0.5], ["Se", "1g", 0.5, 0, 0.5]], "relaxed_in": "r²SCAN+rVV10", "starting_structure": "a calculated one from the Alexandria database"}, "ground_state": {"method": "r²SCAN+rVV10", "program": "dft", "energy_above_hull_meV_per_atom": 55, "magnetic_order": "none"}, "notes_on_the_results": {"notes": ["The free electrons' plasma energy is 3.56 eV (3.7 perpendicular to the ab plane, 3.5 along b and 3.5 along a). The mean ε₁ first rises through zero at 1.06 eV, but with an ε₂ of 7.2 that is too damped to count as a plasmon. The lowest zero that is sharp, or has little loss, is the plasmon at 11.05 eV.", "Up to 8 eV, the mean ε₂ of the transitions between bands has 5 peaks, of which the lowest in energy and the most prominent are 8.4 at 0.9 eV, 14 at 2.8 eV, 14 at 3.5 eV and 12 at 4.7 eV. It is already over 1 at 0.3 eV, the lowest energy that is looked at, so no onset is given. A clear window, in which it stays under 1 just above the plasmon, is looked for only where the plasmon lies under 5 eV.", "At 633 nm, depending on the polarisation, the reflectance runs from 29 to 37%, a contrast of 8 points.", "Between 0.5 and 5 eV, a small sphere of it in water absorbs with its most prominent peak at 1.08 eV, where its cross-section for each volume is 11 μm² per μm³ and ε is −3.6 + 8.7i for the polarisation that absorbs most. By 5 eV that cross-section has risen further, to 50. The sphere's plasmon needs ε₁ near −3.5 and a small ε₂.", "From 4.75 eV to 5.31 eV, ε₁ is negative for one polarisation and positive for another, and that is the widest of several such stretches. But to count as hyperbolic it has to be larger in size than ε₂ in both, and no such range is 0.05 eV wide. Within that stretch it comes nearest at 5.20 eV, where ε is −0.33 + 8.4i along b and 0.40 + 8.4i at 30° from c."]}, "run_times": {"this_property": ["r²SCAN+rVV10 single point with independent-particle optics (8 atoms, 280 k-points, 140-point k-mesh for the optics, 175 bands, k·p interpolation between the k-points): 49 s on 16 vCPUs (AMD EPYC)."]}}